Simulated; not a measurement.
{"formula": "Ba4Se3S", "space_group": "Pmmm", "property": "large polarons", "method": {"name": "r²SCAN+rVV10, by Fröhlich's model and Feynman's solution of it, from the band masses, the Born charges and the vibrations at Γ, with the response to a field in r²SCAN", "program": "dft", "known_error": "In our tests on six simple semiconductors and halides, the electrons' coupling lay within 20% of the value that follows from measurements in five (listed by Devreese, arXiv:cond-mat/0004497) and was half of it in CuCl (whose measured phonon we took from memory), and holes, edges of d or f bands and compounds of Pb, Bi or Po weren't tested."}, "notes": ["Spin–orbit coupling is left out. Where an edge is made of the levels of Se, other than s levels, it can change that carrier's mass severalfold, and the other values change with the mass.", "Masses are in electron masses, at the polar phonons' energy from each band edge, and α is the Fröhlich coupling. The model leaves out short-range forces, which can trap a carrier whatever its α.", "Here k is in the reciprocal vectors of the cell that is given.", "The remaining notes are on the crystal's structure and ground state.", "The gap in r²SCAN+rVV10 is typically 20 to 30% too narrow, by our tests."], "values": {"electron_frohlich_coupling": null, "electron_polaron_binding_meV": null, "electron_polaron_mass_m_e": null, "hole_frohlich_coupling": 2.81, "hole_polaron_binding_meV": 70, "hole_polaron_mass_m_e": 1.4, "mean_longitudinal_polar_phonon_meV": 24}, "structure": {"cell": {"a": 4.632, "b": 6.559, "c": 9.273}, "sites": [["Ba", "1a", 0, 0, 0], ["Ba", "1c", 0, 0, 0.5], ["Ba", "2t", 0.5, 0.5, 0.2571], ["Se", "1e", 0, 0.5, 0], ["Se", "2s", 0.5, 0, 0.2514], ["S", "1g", 0, 0.5, 0.5]], "relaxed_in": "r²SCAN+rVV10", "starting_structure": "a calculated one from the Open Quantum Materials Database"}, "ground_state": {"method": "r²SCAN+rVV10", "program": "dft", "energy_above_hull_meV_per_atom": 6, "magnetic_order": "none"}, "notes_on_the_results": {"notes": ["ε∞ is 4.70 and ε₀ is 12.3, and 1/ε∞ − 1/ε₀, as a mean over directions, is 0.132. The longitudinal polar modes that screen most lie between 20 and 27 meV.", "Electrons, at the zone-boundary point k = (0.5, 0, 0): the conductivity mass is 0.43, and α uses ⟨√m⟩² = 0.45, over 2 bands. Summed over the polar modes, α is 2.12, and with a mean phonon of 24 meV the length √(ħ/2mω) is 18.7 Å. The polaron is bound by 52.2 meV, and its mass is 0.66. The bands' mixing, which is left out, would make the polaron heavier. By direction and band, the masses run from about 0.31 to 0.99 or more, so one mass stands for them only roughly. None of these numbers for the electrons counts as a value, since in r²SCAN+rVV10 another valley at Γ, or a flat stretch of the band, lies within 0.05 eV of their edge, and the model leaves that out.", "Holes, at Γ: the conductivity mass is 0.74, and α uses ⟨√m⟩² = 0.80, over 3 bands. Summed over the polar modes, α is 2.81, and with a mean phonon of 24 meV the length √(ħ/2mω) is 14.1 Å. The polaron is bound by 69.9 meV, and its mass is 1.4. The bands' mixing, which is left out, would make the polaron heavier. By direction and band, the masses run from about 0.28 to 2.7 or more, so one mass stands for them only roughly."]}, "run_times": {"this_property": ["r²SCAN+rVV10 finite-difference Γ-point phonons with their ground state (8 atoms, 48 k-points): 34 s on 16 vCPUs (Intel Xeon).", "r²SCAN DFPT permittivity and Born charges with their ground state (8 atoms, 48 k-points, further k-points of its own for the field's response): 44 s on 16 vCPUs (Intel Xeon).", "r²SCAN+rVV10 single point with band energies, 7 runs (8 atoms, 36 k-points): from 7 s (bands at 4 k-points) to 18 s (bands at 56 k-points) on 4 vCPUs (Intel Xeon), summing to 75 s.", "Together these used 26 vCPU-minutes."]}}